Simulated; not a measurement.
{"property": "capture of carriers at a defect's level", "host": "Hf₀.₅Zr₀.₅O₂ in hafnia's polar orthorhombic form, with Hf and Zr in alternate (001) planes", "formula": "HfZrO4", "space_group": "Pc", "defect": "Ti on a site of Hf next to Y on a site of Hf", "symbol": "Ti_Hf–Y_Hf", "level": "(0/-1)", "series": ["Capture at the levels of Ti_Hf–Y_Hf in Hf₀.₅Zr₀.₅O₂ in hafnia's polar orthorhombic form, with Hf and Zr in alternate (001) planes", "Capture at the (0/-1) level of Ti_Hf in Hf₀.₅Zr₀.₅O₂ in hafnia's polar orthorhombic form, with Hf and Zr in alternate (001) planes, alone and with a neighbouring defect", "Capture at the (0/-1) level of Y_Hf in Hf₀.₅Zr₀.₅O₂ in hafnia's polar orthorhombic form, with Hf and Zr in alternate (001) planes, alone and with a neighbouring defect"], "method": "Every value is calculated by DFT, and not measured, in our plane-wave PAW DFT code. Each is under its method's name: the screened hybrid HSE06; DD-r²SCAN, which is r²SCAN with a share of 1/ε∞ = 0.205 of unscreened exact exchange; the middle-range hybrid HISS; or plain r²SCAN, whose gap is too narrow. The cell has 144 sites, on r²SCAN's lattice, with one mean-value k-point and smooth cutoffs centred on 510 eV (HSE06 and HISS) and 540 eV (DD-r²SCAN and r²SCAN). Each charge's start came from a search of many sites, shapes and spins in r²SCAN and HSE06, on an earlier build. HSE06 relaxed those starts. To find two states that a downhill path joins, one charge's structure is then given the other charge and relaxed. Each method relaxed both states at those spins, and followed each along the line through the minima, with closed shells kept unpolarised. Lower electronic states were searched for at both minima's structures, and not at the other points. The points take a looser SCF tolerance than the default, which moved a test's energy by under 0.2 meV. Where the carrier leaves its orbital on the defect, the difference of the two curves is extended as a straight line. Levels have Kumagai and Oba's correction (Phys. Rev. B 89, 195205), and count from that method's own band edges. The ions beyond the cell are added, as a second vibration that a point charge displaces, to the relaxation energies, Huang–Rhys factors, light, barriers and cross-sections. Cross-sections follow Alkauskas, Yan and Van de Walle (Phys. Rev. B 90, 075202), on each method's anharmonic curves. All take HSE06's electron–phonon coupling with the bands within 26 meV of the edge, uncorrected for the cell's charge, and a point charge's Sommerfeld factor at HSE06's harmonic mean mass. That analysis is by our own code. There is no spin–orbit coupling, dispersion term, vibrational entropy or narrowing of the gap by vibrations.", "lab_check": {"result": "This kind missed most of the marks that were set before it was compared with measurements. Only its levels passed. The figures are HSE06's, mostly for Si, Ge and GaN, and no gate oxide or silicon nitride was checked.", "levels": "Passed in HSE06 and DD-r²SCAN, and missed in the other two. 55 of 57 were found, and missed by 0.13 eV on average (10% of the gap), and by up to 0.67. DD-r²SCAN's missed by 0.13, HISS's by 0.18 and r²SCAN's by 0.28. Differences within a host missed by 0.14 eV, which is 90% of their mean size, though those over 0.2 eV had the right sign in 93% of pairs. The only three in oxides (Ga₂O₃ and ZnO) were all about 0.4 eV too shallow (34 to 71% of their depth). HSE06's gaps of GaN and AlN are 8% too narrow, and the other hybrids' 5 to 16% too wide. Oxides' gaps may be further off.", "relaxation_energies": "Missed. 20 were too large by 0.17 eV on average (53% of the measured mean), as an offset and not a factor, and the other hybrids' were larger still. In GaN about 0.07 eV of that comes from how the measured ones are defined. Changes within a host were good to 28%, and those over 0.1 eV had the right sign in 96% of pairs. Ten phonon energies were 37% too low, largely as they leave out the ions beyond the cell.", "light": "Missed. All 16 energies were too low, by 0.45 eV on average (17%; DD-r²SCAN's missed by 12% and HISS's by 11%) and by up to 1.3 in ZnO, though changes over 0.2 eV within a host all had the right sign. Ten widths in GaN were within 11% on average, but their order was unreliable.", "cross_sections": "Missed badly. 30 of 44 got a value. The 16 that release under three times their relaxation energy were off by a median factor of 10, and by up to 10⁵. The other 14 were off by a median factor of about 6,000, and by up to 10¹⁰ or more, nearly all too low, as were all 7 at attractive centres.", "barriers": "Missed. The cross-sections' own had a value for only 11, which missed by 0.02 eV on average, or as much as their size. Of the 16 classical barriers on the curves, 8 were under 0.1 eV, and the rest were 0.12 to 2.3 eV. So a high barrier or a small cross-section here doesn't show that the real capture is slow."}, "known_error": "A random sample, of 69 levels of 25 defects, was repeated in HSE06 in a cell about twice as large, at one k-point. In gaps over 2 eV the levels moved by 0.3% of the gap on average, the relaxation energies by 1.5% of their mean and the barriers by 5% of theirs. In narrower gaps those were 1.3%, 7% and 27%, the last mostly in a few cases. Cross-sections typically moved under twofold, but at worst by over 10⁵ (in Ge). By the later, fuller set of those repeats, about one in nine distances between the minima, and one in seven Huang–Rhys factors, moved by 10% or more. Searching 26 crossings in all coordinates changed their barriers by about 20% of their mean, and lowered 5 by over 0.1 eV. In a small cell, VASP's HSE06 repeated 172 sums of the two relaxation energies to 0.3% of their mean in the wider gaps, and to 0.5% in the narrower. In one more it ended in another electronic state, and was 55% higher. A barrier that rests on an extended curve is rough. Searching 61 defects again, with three times the random moves, found a lower state at 7 of their 183 stable charges (4%).", "definitions": "Q is the mass-weighted distance along the straight line from the higher charge's minimum (x = 0) to the lower's (x = 1). A charge's relaxation energy is its energy at the other's structure above its own minimum. Its phonon energy is from the cell's curvature along Q about that minimum, and its Huang–Rhys factor counts the phonons in its relaxation. A barrier on the curves is the least classical energy at which the two states meet, with the carrier at its band's edge. Tunnelling or a crossing off the line can make a real activation energy far lower, and a repulsive centre's field adds to it. Marcus's is (released − λ)²/4λ, for the mean relaxation energy λ, where the two are within twofold. A capture is inverted if it releases more than the final charge's relaxation energy. Light's energies are vertical ones, between the level and that band's edge. They're given where they lie in the gap and both charges keep the carrier on the defect, and don't show that it glows. A width is at half height, for a Gaussian. It takes one vibration along the line for all those in the cell, and so is narrower than they would give wherever soft and stiff ones both take part. A cross-section is for direct capture by many phonons alone, into one final structure, and is the coefficient over √(3kT/m), with the density-of-states mass. It leaves out capture through excited or hydrogen-like states, other vibrations, Auger capture and light, so a real one can be far larger. The carrier is taken to be in its band, though many oxides trap holes by themselves. A host's atom between the sites, with an empty site beside it, has sometimes just swung aside by about 1 Å, with its bonds whole. A small v is a vacancy.", "notes_with_values_in_HSE06_unless_they_name_another_method": ["In this host HSE06 traps a hole with no defect, about 0.35 eV from its band's edge. So a defect binds one only by as much as its level is deeper than that.", "Some of these results are doubtful; see the notes after them."], "band_gap_eV": {"HSE06": 5.62, "DD-r²SCAN": 6.33, "HISS": 6.49, "r²SCAN": 4.47}, "level_above_valence_band_eV": {"HSE06": 0.74, "DD-r²SCAN": 1.12, "HISS": 1.19, "r²SCAN": 0.14}, "distance_between_the_minima_u½Å": {"HSE06": 2.92, "DD-r²SCAN": 3.06, "HISS": 3.17, "r²SCAN": 2.6}, "longest_move_of_an_atom_Å": {"HSE06": 0.24, "DD-r²SCAN": 0.22, "HISS": 0.22, "r²SCAN": 0.21}, "part_of_each_relaxation_energy_from_ions_beyond_the_cell_eV": 0.29, "states": [{"charge": 0, "net_spin_μB": 1, "structure_in_HSE06": "One Y lies on a 7-fold site of Hf, with 7 O at 2.14 to 2.56 Å. One Ti lies on a 7-fold site of Hf, with 7 O at 1.87 to 2.36 Å. Those two atoms are 3.87 Å apart.", "relaxation_is_a_rough_one_from_an_extended_curve_in": "HSE06, DD-r²SCAN and r²SCAN", "relaxation_energy_eV": {"HSE06": 1.15, "DD-r²SCAN": 1.25, "HISS": 1.38, "r²SCAN": 1.06}, "phonon_energy_meV": {"HSE06": 32, "DD-r²SCAN": 31, "HISS": 31, "r²SCAN": 29}, "Huang_Rhys_factor": {"HSE06": 30.0, "DD-r²SCAN": 35.0, "HISS": 39.0, "r²SCAN": 30.0}}, {"charge": -1, "net_spin_μB": 0, "structure_in_HSE06": "One Y lies on a 7-fold site of Hf, with 7 O at 2.15 to 2.38 Å. One Ti lies on a 7-fold site of Hf, with 7 O at 1.80 to 2.62 Å. Those two atoms are 3.76 Å apart.", "relaxation_energy_eV": {"HSE06": 1.51, "DD-r²SCAN": 1.44, "HISS": 1.51, "r²SCAN": 1.21}, "phonon_energy_meV": {"HSE06": 34, "DD-r²SCAN": 33, "HISS": 33, "r²SCAN": 33}, "Huang_Rhys_factor": {"HSE06": 39.0, "DD-r²SCAN": 39.0, "HISS": 40.0, "r²SCAN": 31.0}}], "electron_capture": {"reaction": "Ti_Hf–Y_Hf(0) + e⁻ → Ti_Hf–Y_Hf(-1)", "centre": "neutral", "energy_released_eV": {"HSE06": 4.88, "DD-r²SCAN": 5.22, "HISS": 5.3, "r²SCAN": 4.33}, "barrier_on_the_curves_eV": {"DD-r²SCAN": "over 2.5", "HISS": "over 2.5"}, "Marcus's_barrier_eV": {"HSE06": 2.36, "DD-r²SCAN": "over 2.5", "HISS": "over 2.5", "r²SCAN": 2.26}, "emitted_light_eV": {"HSE06": 3.36, "DD-r²SCAN": 3.77, "HISS": 3.79, "r²SCAN": 3.12}, "its_width_at_0_K_eV": {"HSE06": 0.63, "DD-r²SCAN": 0.58, "HISS": 0.58, "r²SCAN": 0.58}, "doubts_on_the_cross_section": "In HSE06 the capture releases over three times its relaxation energy, where one vibration gives far too little, and other routes usually take over.", "direct_multiphonon_cross_section_at_300_K_cm²": {"HSE06": "under 1e-24", "DD-r²SCAN": "under 1e-24", "HISS": "under 1e-24", "r²SCAN": "under 1e-24"}, "in_HSE06": {"coupling_eV_per_u½Å": 0.021, "coupling_taken_at": "Ti_Hf–Y_Hf(0)", "Sommerfeld_factor_at_300_K": 1.0}}, "hole_capture": {"reaction": "Ti_Hf–Y_Hf(-1) + h⁺ → Ti_Hf–Y_Hf(0)", "centre": "attractive", "energy_released_eV": {"HSE06": 0.74, "DD-r²SCAN": 1.12, "HISS": 1.19, "r²SCAN": 0.14}, "barrier_rests_on_an_extended_curve_in": "HSE06, DD-r²SCAN and r²SCAN", "barrier_on_the_curves_eV": {"HSE06": 0.05, "DD-r²SCAN": 0.0, "HISS": 0.01}, "Marcus's_barrier_eV": {"HSE06": 0.07, "DD-r²SCAN": 0.01, "HISS": 0.01, "r²SCAN": 0.22}, "absorbed_light_that_frees_the_carrier_eV": {"HSE06": 2.26, "DD-r²SCAN": 2.56, "HISS": 2.71, "r²SCAN": 1.35}, "doubts_on_the_cross_section": "A value over 1.7e-14 cm² passes what s-wave scattering allows at 300 K, so it only shows that the capture is very fast.", "direct_multiphonon_cross_section_at_300_K_cm²": {"HSE06": 9.3e-14, "DD-r²SCAN": 4.1e-13, "HISS": 3.8e-13, "r²SCAN": 1.3e-16}, "its_range_among_the_hybrids_in_decades": 0.6, "in_HSE06": {"coupling_eV_per_u½Å": 0.043, "coupling_taken_at": "Ti_Hf–Y_Hf(0)", "Sommerfeld_factor_at_300_K": 9.0, "coefficient_at_300_K_cm³_per_s": 6.9e-07, "cross_section_cm²": {"150 K": 1.4e-13, "450 K": 7.4e-14}, "its_activation_energy_near_300_K_eV": -0.01}}, "agreement_between_methods": {"the_level_lies": {"in the gap's lower half": "HSE06, DD-r²SCAN, HISS and r²SCAN"}, "the_lower_barrier_on_the_curves_is": {"the hole's": "HSE06, DD-r²SCAN, HISS and r²SCAN"}, "the_electron's_capture_is": {"inverted": "HSE06, DD-r²SCAN, HISS and r²SCAN"}, "the_hole's_capture_is": {"not inverted": "HSE06, DD-r²SCAN, HISS and r²SCAN"}, "range_of_λ_among_the_hybrids_as_percent_of_its_mean": 9}, "atoms_in_HSE06": {"orbital_that_takes_the_carrier": "By Löwdin's projections at x = 0.5 and one k-point, which can make like atoms differ, it has 51% on O6 (mostly p) and 26% on O1 (mostly p), and 3% on the half of the atoms that is furthest from the defect.", "bonds_and_near_distances_that_change_most_Å_from_0_to_-1": ["O1–O6 2.26 → 2.59", "O12–Ti1 2.361 → 2.615", "O1–Y1 2.555 → 2.361", "O2–Ti1 1.937 → 2.086", "O5–Ti1 2.088 → 2.237", "O6–Ti1 2.139 → 2.013", "Zr1–O6 2.272 → 2.146"], "columns": "atom | place at x = 0, in Å from the defect's middle | move to x = 1, in Å | moments at x = 0 and 1, in μB | Bader charges likewise", "nearest_atoms": ["Y1 | -1.35 -1.39 -0.03 | -0.01 0.03 -0.01 | 0.01 0.00 | 2.27 2.27", "Ti1 | 1.35 1.39 0.03 | 0.08 -0.22 -0.04 | -0.02 0.00 | 2.43 2.42", "O1 | 0.74 -0.16 -0.82 | -0.21 -0.02 0.01 | 0.35 0.00 | -1.09 -1.26", "O2 | 0.01 2.25 1.13 | 0.00 -0.03 -0.03 | 0.00 0.00 | -1.33 -1.37", "O3 | 2.30 2.56 -1.29 | -0.02 -0.02 0.01 | 0.00 0.00 | -1.34 -1.36", "O4 | 1.83 0.32 1.68 | 0.03 -0.06 -0.03 | 0.00 0.00 | -1.32 -1.32", "O5 | 2.58 2.63 1.18 | 0.03 -0.01 0.03 | 0.00 0.00 | -1.36 -1.37", "O6 | 2.97 0.23 -0.75 | 0.11 0.06 0.01 | 0.57 0.00 | -0.99 -1.34", "O7 | -2.22 0.39 -0.86 | -0.06 -0.01 -0.03 | 0.01 0.00 | -1.38 -1.39", "O8 | -2.76 -2.48 1.25 | 0.00 0.00 0.01 | 0.00 0.00 | -1.38 -1.39", "O9 | -0.74 -0.40 1.89 | 0.00 -0.01 0.02 | 0.00 0.00 | -1.36 -1.36", "O10 | -0.17 -2.76 -1.38 | -0.02 -0.02 0.01 | 0.00 0.00 | -1.41 -1.41", "O11 | -0.01 -2.80 1.25 | -0.01 -0.01 0.00 | 0.00 0.00 | -1.39 -1.39", "O12 | -0.31 2.32 -1.36 | -0.08 0.07 -0.08 | 0.00 0.00 | -1.36 -1.35", "Zr1 | 3.61 1.29 -2.66 | -0.01 -0.03 0.07 | 0.01 0.00 | 2.73 2.74", "O13 | 5.61 -0.38 -0.83 | 0.08 -0.02 0.01 | 0.03 0.00 | -1.37 -1.38"]}, "curves_in_HSE06": {"columns": "x | Q in u½Å | the cell's energy in eV above its own minimum, of Ti_Hf–Y_Hf(0) | of Ti_Hf–Y_Hf(-1). Brackets mark a point that the curve leaves out, as one charge's electrons are changing their state there or before it, and a dash one that wasn't obtained.", "points": ["-1.41 | -4.13 | 2.623 | (7.548)", "-1.07 | -3.12 | 1.421 | 5.521", "-0.73 | -2.12 | 0.620 | 3.780", "-0.38 | -1.10 | 0.159 | 2.368", "0.00 | 0.00 | 0.000 | 1.229", "0.25 | 0.73 | 0.063 | 0.685", "0.50 | 1.46 | 0.240 | 0.302", "0.75 | 2.19 | 0.502 | 0.075", "1.00 | 2.92 | (0.710) | 0.000", "1.34 | 3.92 | (0.829) | 0.139", "1.71 | 4.99 | (1.265) | 0.601", "2.08 | 6.07 | (2.040) | 1.404", "2.46 | 7.19 | (3.214) | 2.607"]}, "host_crystal": {"primitive_cell_Å": ["0.0000 5.0511 0.0000", "-0.0077 0.0000 5.0781", "5.2654 0.0000 -0.0080"], "supercell_matrix": [[-2, 1, -1], [1, -2, -1], [-1, -2, 1]], "nearest_image_Å": 12.5, "means_over_directions_in_r²SCAN": {"optical_permittivity": 4.88, "static_permittivity": 23.6, "mean_longitudinal_optical_phonon_meV": 83}, "masses_of_one_band_and_valley_in_HSE06": {"electron": {"density_of_states": 1.8, "harmonic_mean": 1.8}, "hole": {"density_of_states": 2.5, "harmonic_mean": 1.7}}}, "notes_on_the_results": {"notes_with_values_in_HSE06_unless_they_name_another_method": ["The search for starts, in HSE06 or r²SCAN, met a state well under its own lowest Ti_Hf–Y_Hf(0), at this charge or another, in which the host had rearranged further or another defect had formed. That state wasn't taken as a start.", "With no defect, this host traps two holes in HSE06 as an O–O bond, and this level is little deeper than that, if at all. "]}, "run_times": ["HSE06 relaxation and search for lower electronic states in our DFT code, 3 runs (144 atoms): 28 to 39 s each on one H100.", "HSE06 in our DFT code: both charges' relaxations, the points of both curves, and the searches for lower electronic states (144 atoms): 387 s on one H100.", "HSE06 relaxation of the perfect supercell, and band edges in the primitive cell, in our DFT code (144 atoms): 24 s on one H200.", "HSE06 electron–phonon couplings with the band edges in our DFT code (144 atoms): 119 s on one H100.", "DD-r²SCAN in our DFT code: both charges' relaxations, the points of both curves, and the searches for lower electronic states (144 atoms): 325 s on one H100.", "DD-r²SCAN relaxation of the perfect supercell, and band edges in the primitive cell, in our DFT code (144 atoms): 24 s on one H200.", "HISS in our DFT code: both charges' relaxations, the points of both curves, and the searches for lower electronic states (144 atoms): 366 s on one H100.", "HISS relaxation of the perfect supercell, and band edges in the primitive cell, in our DFT code (144 atoms): 34 s on one H200.", "r²SCAN in our DFT code: both charges' relaxations, the points of both curves, and the searches for lower electronic states (144 atoms): 954 s on 32 vCPUs (Intel Xeon 6975P-C).", "r²SCAN relaxation of the perfect supercell, and band edges in the primitive cell, in our DFT code (144 atoms): 17 s on 32 vCPUs (AMD EPYC)."]}